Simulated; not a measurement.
{"formula": "C16H16Cl2GaNO3", "space_group": "P-1", "property": "effective masses", "method": {"name": "r²SCAN+rVV10 without spin–orbit coupling or phonons, as the bare bands' conductivity masses, averaged over each edge's carriers at 300 K", "program": "The DFT code and BoltzTraP2 26.3.1"}, "notes": ["A carrier's mass is the harmonic mean over directions.", "The distance to the next band is the least at one k-point, among the states within 0.1 eV of the edge.", "A density-of-states mass gives the effective density of states at 300 K, and can lie under the conductivity mass where a band isn't parabolic.", "Values are capped at 50 mₑ. A heavier mass is only rough, and the interpolation's noise can make it far too light.", "Coordinates of k are in the reciprocal axes of the conventional cell."], "caution": "The crystal's structure or ground state is in some doubt; see the notes after the results.", "values": {"electron_mass_mₑ": 11, "electron_masses_by_direction_mₑ": {"at 13° from a": 5.4, "at 4° from [11−1]": 11, "at 17° from [111]": "over 50"}, "electron_density_of_states_mass_mₑ": 7.3, "effective_density_of_conduction_states_at_300_K_per_cm3": 5e+20, "conduction_bottom_at": "zone-boundary point k = (0.5, 0, 0)", "distance_to_the_next_conduction_band_eV": 0.23, "hole_mass_mₑ": 24, "hole_masses_by_direction_mₑ": {"at 18° from [110]": 11, "along [1−10]": 28, "normal to the ab plane": "over 50"}, "hole_density_of_states_mass_mₑ": 10, "effective_density_of_valence_states_at_300_K_per_cm3": 8.2e+20, "valence_top_at": "zone-boundary point k = (0.5, −0.5, 0)", "distance_to_the_next_valence_band_eV": 0.07}, "structure": {"cell": {"a": 7.404, "b": 10.075, "c": 11.498, "alpha": 96.33, "beta": 94.31, "gamma": 110.88}, "sites": [["N", "2i", 0.209, 0.2537, 0.4028], ["H", "2i", 0.0497, 0.8524, 0.802], ["H", "2i", 0.0934, 0.7059, 0.9507], ["H", "2i", 0.1005, 0.5569, 0.0782], ["H", "2i", 0.0997, 0.0575, 0.297], ["H", "2i", 0.1292, 0.4037, 0.7204], ["H", "2i", 0.0987, 0.8423, 0.3317], ["H", "2i", 0.1851, 0.6846, 0.4588], ["H", "2i", 0.1357, 0.5314, 0.6257], ["H", "2i", 0.2575, 0.3771, 0.9247], ["H", "2i", 0.3409, 0.5594, 0.7284], ["H", "2i", 0.331, 0.6726, 0.2599], ["H", "2i", 0.3536, 0.7832, 0.6591], ["H", "2i", 0.3673, 0.2823, 0.8259], ["H", "2i", 0.3908, 0.0716, 0.21], ["H", "2i", 0.4096, 0.9539, 0.0878], ["H", "2i", 0.3859, 0.8884, 0.8519], ["Ga", "2i", 0.3321, 0.3801, 0.5553], ["C", "2i", -0.0105, 0.655, 0.8726], ["C", "2i", 0.035, 0.2618, 0.2114], ["C", "2i", 0.1184, 0.4918, 0.1438], ["C", "2i", 0.1665, 0.3259, 0.3128], ["C", "2i", 0.1694, 0.1152, 0.3842], ["C", "2i", 0.1701, 0.8837, 0.4211], ["C", "2i", 0.2146, 0.0306, 0.4638], ["C", "2i", 0.2175, 0.7965, 0.4912], ["C", "2i", 0.2219, 0.4779, 0.6682], ["C", "2i", 0.248, 0.558, 0.2452], ["C", "2i", 0.2701, 0.4758, 0.3311], ["C", "2i", 0.306, 0.0883, 0.5809], ["C", "2i", 0.309, 0.2892, 0.9093], ["C", "2i", 0.3143, 0.8532, 0.6058], ["C", "2i", 0.3593, -0.0041, 0.6499], ["C", "2i", 0.4871, 0.0248, 0.1686], ["O", "2i", 0.3425, 0.2197, 0.6286], ["O", "2i", 0.3855, 0.5321, 0.4337], ["O", "2i", 0.4563, 0.0616, 0.7581], ["Cl", "2i", 0.1082, 0.1256, 0.9078], ["Cl", "2i", 0.4951, 0.3148, 0.0261]], "relaxed_in": "r²SCAN+rVV10", "starting_structure": "a measured one from the Crystallography Open Database"}, "ground_state": {"method": "r²SCAN+rVV10", "program": "dft", "energy_above_hull_meV_per_atom": 261, "magnetic_order": "none"}, "notes_on_the_results": {"notes": ["Electrons, whose edge lies at the zone-boundary point k = (0.5, 0, 0): 5.39 mₑ at 13° from a, 10.9 at 4° from [11−1] and 140 at 17° from [111], with a harmonic mean of 10.5. Their density-of-states mass, with all bands and valleys, is 7.34 mₑ. At the edge's own wavevector, the next band lies 0.40 eV higher. Among the states within 0.1 eV of the edge, that vertical distance falls to about 0.23 eV.", "Holes, whose edge lies at the zone-boundary point k = (0.5, −0.5, 0): 11.3 mₑ at 18° from [110], 27.6 along [1−10] and 440 normal to the ab plane, with a harmonic mean of 23.6. Their density-of-states mass, with all bands and valleys, is 10.3 mₑ. At the edge's own wavevector, the next band lies 0.28 eV lower. Among the states within 0.1 eV of the edge, that vertical distance falls to about 0.07 eV.", "The remaining notes are on the crystal's structure and ground state.", "Its volume ends 5% smaller than in the measured structure from which it began. The calculation leaves out thermal and zero-point expansion.", "In our tests on crystals of molecules, so narrow a gap in r²SCAN+rVV10 was typically 25 to 40% narrower than HSE06's, which may itself be too narrow."], "on_the_method": {"known_error": "We have no test on crystals of molecules or on bands as narrow as its electrons' and holes', whose masses depend strongly on the functional, and whose real carriers often hop as small polarons."}}, "run_times": {"this_property": ["r²SCAN+rVV10 single point with band energies, 4 runs (78 atoms, 12 k-points): from 28 s (bands at 38 k-points) to 3.3 min (bands at 320 k-points) on 16 vCPUs (Intel Xeon), summing to 8.2 min.", "BoltzTraP2, band interpolation and Boltzmann transport (78 atoms, 4 bands, 246 irreducible k-points): 2 s on 4 vCPUs (Intel Xeon).", "Together these used 2.2 vCPU-hours."]}}